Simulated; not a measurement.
{"formula": "V5Se2S6", "space_group": "C2/m", "property": "magnetocrystalline anisotropy and orbital moments", "method": {"name": "r²SCAN with spin–orbit coupling, in the projected form, by second variation, without the spins' canting", "program": "dft", "known_error": "Our tests hardly cover such a crystal, and so don't give its error. r²SCAN has no unique form for spins that can tilt. On 60 random magnets with small cells, in the DFT code but with older PAW data and coarser k-meshes, the spin–orbit part in its multicollinear form, which we trust less, differed from the projected form's by a median of 21%, and had the other sign for 6."}, "notes": ["The anisotropy is for 0 K, and includes the dipolar energy. We haven't tested the orbital moments against measurements.", "An element's sites are numbered as they come in the structure.", "The remaining notes are on the crystal's structure and ground state.", "r²SCAN can choose the wrong magnetic order, or give one to a crystal that really has none."], "caution": "Some of these results are doubtful; see the notes after them.", "values": {"anisotropy_constant_MJ_per_m3": 0.1, "anisotropy_energy_meV_per_magnetic_atom": 0.031, "easy_axis": "[1 0 −0.41]", "hard_axis": "[0.59 0 1]", "direction_is_clear_of_the_known_error": false, "spin_magnetisation_T": 0.44, "orbital_moments_μB": {"spins along [1 0 −0.41]": {"V1": -0.025, "V2": -0.014, "V3": -0.027, "Se": 0.005, "S2": 0.002}, "spins along b": {"V1": -0.021, "V2": -0.014, "V3": -0.015, "Se": 0.006, "S2": 0.002}}}, "structure": {"cell": {"a": 11.406, "b": 7.019, "c": 8.175, "beta": 133.5}, "sites": [["V", "2a", 0, 0, 0], ["V", "4h", 0, 0.2106, 0.5], ["V", "4i", 0.2427, 0, 0.955], ["Se", "4i", 0.3055, 0, 0.3294], ["S", "4i", 0.2112, 0, 0.6461], ["S", "8j", 0.0513, 0.2419, 0.8401]], "relaxed_in": "r²SCAN", "starting_structure": "a calculated one, made by putting other elements into a structure from the Materials Project or the Crystallography Open Database and relaxing it with the learned potential PET-OMat"}, "ground_state": {"method": "r²SCAN", "program": "dft", "energy_above_hull_meV_per_atom": 5, "magnetic_order": "ferromagnetic"}, "notes_on_the_results": {"notes": ["These values may be far off, even in sign, since it is an insulator whose V has 2 of one spin's d orbitals, and none of the other's, over 80% full.", "Spin–orbit coupling is added to the collinear state by second variation. In r²SCAN the spin moments within atomic spheres are V1 1.79, V2 1.53, V3 1.60, Se −0.11, S1 −0.10, S2 −0.09 μB. Without spin–orbit coupling, and on a rough k-mesh, the gap is about 0.2 eV.", "The easiest direction comes out as [1 0 −0.41]. Spins along b cost 0.0306 meV per magnetic atom more, and along [0.59 0 1], the hardest, 0.0641. The barrier between the first two is K = 0.103 MJ/m³, to within about 0.002 from the k-points and their smearing. K is less than semilocal functionals usually miss by in an insulator, so which direction is easier isn't settled.", "In meV per magnetic atom, the energy along b less that along [1 0 −0.41] is made of +0.0354 from spin–orbit coupling in second variation and −0.0048 from the dipolar fields between the atoms (without a sample's shape). Half the change in each element's spin–orbit energy is V +0.0454, Se −0.0084, S −0.0007. That splits what two elements cause together equally between them, and would add up to the first part if second order were exact.", "Orbital moments are means over a site's atoms, projected on orthogonalised (Löwdin) atomic orbitals, in second variation, and positive where parallel to the atom's spin.", "The anisotropy field 2|K|/M would be 0.59 T and the hardness 0.82, but no field, magnetic hardness or energy product is given as a value, since K's sign isn't settled.", "The dipolar part is summed over the spin density of the run without spin–orbit coupling. It leaves out each atom's field on itself, taking an atom to be all the points that lie nearest to it. With touching spheres as the atoms, it would be −0.0050 meV per magnetic atom, in place of −0.0048.", "In its projected form, r²SCAN sees the spin density only along the direction that is being tested, so a tilt of the spins away from that direction has no exchange field. Symmetry lets the spins cant when they lie along some of these directions. The projected form leaves out the energy of that canting, which can exceed the whole anisotropy, and reverse its sign. Second variation in the multicollinear form, which includes canting but can also give an ion a false anisotropy, above all one of spin ½, would make the whole energy along b less that along [1 0 −0.41] +0.044 meV per magnetic atom, in place of +0.031.", "The finest k-mesh has 512 points, with a smearing of 0.05 eV. The directions are compared by their free energies at that smearing. The PAW data and the cutoff, of 495 eV, are the defaults of the DFT code.", "The remaining notes are on the crystal's structure and ground state.", "Calculated moments can open a gap as narrow as this crystal's in one that is really a metal, as r²SCAN's do in TaSe₂, though a real gap may also be wider."]}, "run_times": {"this_property": ["r²SCAN single point (13 atoms, 4×4×4 k-mesh, spin-polarised): 22 s on 4 vCPUs (Intel Xeon).", "NumPy and SciPy, dipolar sum over the spin density: 7 s on 4 vCPUs (Intel Xeon).", "r²SCAN single point with force-theorem magnetic anisotropy, continued from the converged state, 2 runs (13 atoms, 4×4×4 k-mesh, 8×8×8 k-mesh for the non-self-consistent bands, spin-polarised): 2.9 to 3.5 min each on 4 vCPUs (Intel Xeon).", "Together these used 27 vCPU-minutes."]}}